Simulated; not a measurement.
{"material": "Hf0.5Zr0.5O2 with Ca on 3.12% of the cation sites and compensating vacancies on 1.56% of the O sites, as a (001) film at 0% biaxial strain", "series": ["Hf0.5Zr0.5O2 with 1 X on cation sites and 1 anion vacancy, in a cell of 32 formula units, as a (001) film at 0% strain: the element X changes", "Fluorite oxides with 1 Ca on cation sites and 1 anion vacancy, in a cell of 32 formula units, as a (001) film at 0% strain: the host changes", "Hf0.5Zr0.5O2 with n Ca on cation sites and n anion vacancies, in a cell of 32 formula units, as a (001) film at 0% strain: the number n changes", "Hf0.5Zr0.5O2 with 1 Ca on cation sites and 1 anion vacancy, in a cell of 32 formula units, as a (001) film: the strain changes"], "method": "Plane-wave PAW DFT in our DFT code, with static nuclei, in a neutral periodic cell of 32 formula units, Zr16Hf15CaO63. Structures were searched with the learned potential PET-MAD, which also proposed the steps, and relaxed on r²SCAN+rVV10's forces at the k-point (¼, ¼, ¼). Values in r²SCAN, PBEsol and LDA are each relaxed again in that functional, on its own lattice, and HSE06's are single points on the r²SCAN+rVV10 structures. Energies, gaps and charges are taken on four k-points that include Γ, after a search for lower electronic states, which also tries spin in the main method, and in the others if the gap is narrow. A gap is between the last filled and the first empty level there, a defect's included. The smooth cutoff is centred at 570 eV, or 510 eV in HSE06. The film is a bulk cell with no surfaces, whose plane is held at this strain from the same composition's stress-free polar phase (positive is tensile). It can stretch and shear out of that plane. The polar phase's long axis is a, its polar and spacer layers alternate along b, and its polar axis is c. Space groups are those of the pure oxides. Each phase was tested for a plateau by relaxing its atoms further, towards 0.001 eV/Å, and then its cell if they moved, and any fall of over 0.5 meV per formula unit was kept. The cations are in one fixed quasi-random arrangement. Coordinations are Hoppe's effective ones, with their weighted bond lengths. PET-MAD tried each compensating vacancy or guest anion on each site in turn, separately in each stress-free phase. The search for the tetragonal phase leans against forms in which Hf and Zr lose their eighth bond, and of two searches for a sevenfold phase, one that keeps it whole is preferred to one that half collapses. Each rival phase is clamped to the same plane, in the lowest of the orientations that fit it best. The polar phase has the film's named orientation, and is listed again in its own lowest one, which is the fair match for its rivals. Lattices are in the first one's axes. The orientations that are tried follow the pure phase's shape and symmetry, so with dopants or vacancies an untried one can lie lower. The other methods keep the main one's orientations, which needn't be their lowest, as the functionals differ in how far they favour a denser one. A phase that wasn't found may last in an orientation that fits less well. Two cells' levels are lined up by the mean electrostatic potential at their O atoms. There is no vibrational, surface or interface energy.", "known_errors": ["The checks against measurements give mean differences, for r²SCAN+rVV10 unless another method is named. Our marks were set beforehand. A value's is in brackets, and changes between compositions or stresses have to be within 50% of their size, with 80% going the right way.", "The polar phase's lattice constants, against measured ones of HfO2 with Ce, Y or Zr and of ZrO2: 0.6% off on 16 values (mark 1%). This met our marks.", "The HSE06 gap, against a film of Hf0.5Zr0.5O2: 6% too high on 1 value (mark 10%). This met our marks.", "The tetragonal phase's energy over the monoclinic's at 0 K, against the heats of that change in hot HfO2 and ZrO2: 28% too high on 2 values (mark 30%); the change is 98% off. This missed our marks.", "Whether the dopants with which one lab found a high remanent polarisation (Y, La, Sr, Ba, Nd, Sm and Er) favour polar over monoclinic HfO2, at 6.25%, more than those with a low one (Al, Ga, In, Mg, Co and Ni): 42 of 42 pairs go the right way. This met our marks. The order within either group wasn't tested.", "Which way HfO2's phases move with more Y, Sr, Ba, Mg or Ce, against experiment: 5 of 6 go the right way. This met our marks. The wrong one is Mg's.", "Other dopants weren't checked, nor the effects of vacancies or strain.", "VASP's r²SCAN+rVV10 differs by 6% on 23 energies (of 36 meV per formula unit on average).", "In undoped crystals, on 33 energies (of 47 meV per formula unit on average), the differences from the RPA are 6% for r²SCAN+rVV10, 33% for r²SCAN, 13% for PBEsol, 35% for LDA and 50% for HSE06.", "A doped cell's stress-free phases are searched twice, the second time harder. So a lower form may remain.", "Another quasi-random arrangement of the dopants changed 84 energies between phases by 24% on average, and 28 meV per formula unit at most."], "energy_over_the_polar_phase_meV_per_formula_unit": {"monoclinic (P2₁/c)": {"r²SCAN+rVV10": -26.5, "r²SCAN": -40.3, "PBEsol": -42.6, "LDA": -31.4, "HSE06": -48.9, "methods_agree_on_the_sign": "yes"}, "antipolar orthorhombic (Pbca)": {"r²SCAN+rVV10": -13.3, "r²SCAN": -10.1, "PBEsol": -10.7, "LDA": -12.2, "HSE06": -8.6, "methods_agree_on_the_sign": "yes"}, "tetragonal (P4₂/nmc)": {"r²SCAN+rVV10": 42.2, "r²SCAN": 44.6, "PBEsol": 41.0, "LDA": 31.9, "HSE06": 43.5, "methods_agree_on_the_sign": "yes"}, "best-oriented polar": {"r²SCAN+rVV10": 0.0, "r²SCAN": 0.0, "PBEsol": 0.0, "LDA": 0.0, "HSE06": 0.0, "methods_agree_on_the_sign": "too close to tell"}}, "lowest_of_these": {"r²SCAN+rVV10": "monoclinic", "r²SCAN": "monoclinic", "PBEsol": "monoclinic", "LDA": "monoclinic", "HSE06": "monoclinic"}, "changes": {"from": "Hf0.5Zr0.5O2 with Ca on 3.12% of the cation sites and compensating vacancies on 1.56% of the O sites, stress-free", "the monoclinic (P2₁/c) phase's energy over that of the polar phase in the film's named orientation, in meV per formula unit": {"r²SCAN+rVV10": 5.5, "r²SCAN": 8.2, "PBEsol": 6.5, "LDA": 5.3, "HSE06": 10.8, "methods_agree_on_the_sign": "yes"}, "the antipolar orthorhombic (Pbca) phase's energy over that of the polar phase in the film's named orientation, in meV per formula unit": {"r²SCAN+rVV10": 1.4, "r²SCAN": 1.5, "PBEsol": 1.2, "LDA": 1.2, "HSE06": 0.5, "methods_agree_on_the_sign": "too close to tell"}, "the tetragonal (P4₂/nmc) phase's energy over that of the polar phase in the film's named orientation, in meV per formula unit": {"r²SCAN+rVV10": 6.9, "r²SCAN": 5.5, "PBEsol": 7.5, "LDA": 11.9, "HSE06": 6.1, "methods_agree_on_the_sign": "yes"}, "the polar phase's gap, in eV": {"r²SCAN+rVV10": 0.0, "r²SCAN": -0.01, "PBEsol": 0.0, "LDA": 0.0, "HSE06": 0.0, "methods_agree_on_the_sign": "too close to tell"}, "the polar phase's last filled and first empty levels, in eV": {"HSE06": [0.0, 0.0]}}, "phases": {"polar orthorhombic (Pca2₁)": {"search": "PET-MAD relaxed 17 starts, of which 17 kept this phase, and r²SCAN+rVV10 refined 1.", "r²SCAN+rVV10": {"a_b_c_A": [5.253, 5.045, 5.084], "angles_deg": [89.9, 90.1, 90.0], "volume_per_cation_site_A3": 33.68, "by_element": {"Ca": {"coordination": 6.0, "bond_A": 2.298, "bader_charge_e": 1.58}, "Hf": {"coordination": 6.7, "bond_A": 2.129, "bader_charge_e": 2.73}, "Zr": {"coordination": 6.6, "bond_A": 2.143, "bader_charge_e": 2.69}, "O": {"coordination": 3.4, "bond_A": 2.137, "bader_charge_e": -1.36}}, "mean_anion_shifts_from_fluorite_A": {"tetragonal_along_a": 0.343, "polar_along_c": 0.274, "antipolar_along_c": 0.271}, "mean_stress_in_the_plane_GPa": 0.0, "rms_shift_from_the_pure_phase_A": 0.09}, "r²SCAN": {"a_b_c_A": [5.269, 5.056, 5.098], "angles_deg": [89.8, 90.1, 90.0]}, "PBEsol": {"a_b_c_A": [5.245, 5.039, 5.076], "angles_deg": [89.8, 90.1, 90.0]}, "LDA": {"a_b_c_A": [5.199, 5.001, 5.035], "angles_deg": [89.8, 90.1, 90.0]}, "gap_eV": {"r²SCAN+rVV10": 3.96, "r²SCAN": 4.03, "PBEsol": 3.56, "LDA": 3.53, "HSE06": 5.11}, "lowest_sites_found": [{"what": "anion vacancy", "bonded_sites": ["Ca", "Hf", "Zr"], "nearest_dopant_A": 2.0}]}, "monoclinic (P2₁/c)": {"search": "PET-MAD relaxed 20 starts, of which 20 kept this phase, and r²SCAN+rVV10 refined 2.", "r²SCAN+rVV10": {"a_b_c_A": [5.253, 5.045, 5.28], "angles_deg": [98.7, 90.0, 90.0], "volume_per_cation_site_A3": 34.58, "by_element": {"Ca": {"coordination": 5.9, "bond_A": 2.271, "bader_charge_e": 1.57}, "Hf": {"coordination": 6.7, "bond_A": 2.123, "bader_charge_e": 2.72}, "Zr": {"coordination": 6.6, "bond_A": 2.137, "bader_charge_e": 2.68}, "O": {"coordination": 3.4, "bond_A": 2.133, "bader_charge_e": -1.35}}, "mean_stress_in_the_plane_GPa": -1.0}, "r²SCAN": {"a_b_c_A": [5.269, 5.056, 5.309], "angles_deg": [98.8, 90.0, 90.0]}, "PBEsol": {"a_b_c_A": [5.245, 5.039, 5.29], "angles_deg": [99.0, 90.1, 90.0]}, "LDA": {"a_b_c_A": [5.199, 5.001, 5.237], "angles_deg": [99.0, 90.1, 90.0]}, "gap_eV": {"r²SCAN+rVV10": 4.21, "r²SCAN": 4.3, "PBEsol": 3.77, "LDA": 3.73, "HSE06": 5.35}, "last_filled_and_first_empty_levels'_shifts_from_the_polar_phase_eV": {"HSE06": [-0.06, 0.18]}, "lowest_sites_found": [{"what": "anion vacancy", "bonded_sites": ["Ca", "Hf", "Zr"], "nearest_dopant_A": 2.1}]}, "antipolar orthorhombic (Pbca)": {"search": "PET-MAD relaxed 18 starts, of which 18 kept this phase, and r²SCAN+rVV10 refined 2.", "r²SCAN+rVV10": {"a_b_c_A": [5.253, 5.045, 5.076], "volume_per_cation_site_A3": 33.63, "by_element": {"Ca": {"coordination": 6.0, "bond_A": 2.306, "bader_charge_e": 1.58}, "Hf": {"coordination": 6.7, "bond_A": 2.131, "bader_charge_e": 2.73}, "Zr": {"coordination": 6.7, "bond_A": 2.15, "bader_charge_e": 2.69}, "O": {"coordination": 3.4, "bond_A": 2.141, "bader_charge_e": -1.36}}, "mean_stress_in_the_plane_GPa": 1.6}, "r²SCAN": {"a_b_c_A": [5.269, 5.056, 5.09]}, "PBEsol": {"a_b_c_A": [5.245, 5.039, 5.069]}, "LDA": {"a_b_c_A": [5.199, 5.001, 5.027], "angles_deg": [89.9, 89.9, 90.0]}, "gap_eV": {"r²SCAN+rVV10": 4.27, "r²SCAN": 4.36, "PBEsol": 3.8, "LDA": 3.75, "HSE06": 5.42}, "last_filled_and_first_empty_levels'_shifts_from_the_polar_phase_eV": {"HSE06": [-0.11, 0.21]}, "lowest_sites_found": [{"what": "anion vacancy", "bonded_sites": ["Ca", "Hf", "Hf"], "nearest_dopant_A": 2.0}]}, "tetragonal (P4₂/nmc)": {"search": "PET-MAD relaxed 17 starts, of which 17 kept this phase, and r²SCAN+rVV10 refined 1.", "r²SCAN+rVV10": {"a_b_c_A": [5.253, 5.045, 5.071], "angles_deg": [90.5, 90.2, 90.0], "volume_per_cation_site_A3": 33.6, "by_element": {"Ca": {"coordination": 6.6, "bond_A": 2.324, "bader_charge_e": 1.58}, "Hf": {"coordination": 6.3, "bond_A": 2.127, "bader_charge_e": 2.73}, "Zr": {"coordination": 6.5, "bond_A": 2.15, "bader_charge_e": 2.69}, "O": {"coordination": 3.2, "bond_A": 2.142, "bader_charge_e": -1.36}}, "mean_stress_in_the_plane_GPa": 1.1, "rms_shift_from_the_pure_phase_A": 0.11, "share_of_Hf_and_Zr_with_eight_bonds_of_those_that_vacancies_allow": 1}, "r²SCAN": {"a_b_c_A": [5.269, 5.056, 5.086], "angles_deg": [90.3, 90.0, 90.0]}, "PBEsol": {"a_b_c_A": [5.245, 5.039, 5.063], "angles_deg": [90.5, 90.2, 90.0]}, "LDA": {"a_b_c_A": [5.199, 5.001, 5.018], "angles_deg": [90.5, 90.2, 90.0]}, "gap_eV": {"r²SCAN+rVV10": 4.42, "r²SCAN": 4.47, "PBEsol": 3.98, "LDA": 3.97, "HSE06": 5.57}, "last_filled_and_first_empty_levels'_shifts_from_the_polar_phase_eV": {"HSE06": [-0.08, 0.39]}, "lowest_sites_found": [{"what": "anion vacancy", "bonded_sites": ["Ca", "Hf", "Hf", "Zr"], "nearest_dopant_A": 2.1}]}, "best-oriented polar": {"search": "PET-MAD relaxed 18 starts, of which 18 kept this phase, and r²SCAN+rVV10 refined 2.", "r²SCAN+rVV10": {"a_b_c_A": [5.253, 5.045, 5.084], "angles_deg": [89.9, 90.1, 90.0], "volume_per_cation_site_A3": 33.68, "by_element": {"Ca": {"coordination": 6.0, "bond_A": 2.298, "bader_charge_e": 1.58}, "Hf": {"coordination": 6.7, "bond_A": 2.129, "bader_charge_e": 2.73}, "Zr": {"coordination": 6.6, "bond_A": 2.143, "bader_charge_e": 2.69}, "O": {"coordination": 3.4, "bond_A": 2.137, "bader_charge_e": -1.36}}, "mean_stress_in_the_plane_GPa": 0.0}, "r²SCAN": {"a_b_c_A": [5.269, 5.056, 5.098], "angles_deg": [89.8, 90.1, 90.0]}, "PBEsol": {"a_b_c_A": [5.245, 5.039, 5.076], "angles_deg": [89.8, 90.1, 90.0]}, "LDA": {"a_b_c_A": [5.199, 5.001, 5.035], "angles_deg": [89.8, 90.1, 90.0]}, "gap_eV": {"r²SCAN+rVV10": 3.96, "r²SCAN": 4.03, "PBEsol": 3.56, "LDA": 3.53, "HSE06": 5.11}, "last_filled_and_first_empty_levels'_shifts_from_the_polar_phase_eV": {"HSE06": [0.0, 0.0]}}, "non-polar orthorhombic (Pbcn)": {"not_found": "It wasn't found without stress, so it wasn't tried as a film."}}, "r²SCAN+rVV10_structure_of_the_polar_phase": {"cell_A": [[10.506, 0.0, 0.0], [0.0, 10.09, 0.0], [-0.023, 0.026, 10.168]], "fractional_positions": {"Ca": "0.0116 0.0080 0.0058", "Hf": "0.0176 0.0101 0.4979; 0.9851 0.2404 0.7500; 0.0183 0.5052 0.4972; 0.9853 0.7413 0.2537; 0.2668 0.2407 0.4996; 0.2696 0.7433 0.4998; 0.4828 0.2422 0.2501; 0.4843 0.2407 0.7493; 0.5114 0.5051 0.0017; 0.5169 0.5082 0.5021; 0.4827 0.7414 0.2514; 0.7368 0.0121 0.7471; 0.7666 0.2420 0.9991; 0.7680 0.2413 0.4998; 0.7482 0.7373 0.0114", "Zr": "0.9860 0.2414 0.2479; 0.0142 0.5129 0.0019; 0.9911 0.7346 0.7326; 0.2333 0.0092 0.2507; 0.2323 0.0101 0.7506; 0.2628 0.2397 0.9981; 0.2355 0.5095 0.2489; 0.2355 0.5057 0.7513; 0.2663 0.7443 0.9988; 0.5168 0.0107 0.9994; 0.5172 0.0109 0.4986; 0.4852 0.7425 0.7495; 0.7375 0.0134 0.2457; 0.7346 0.5051 0.2542; 0.7354 0.5071 0.7543; 0.7646 0.7436 0.5016", "O": "0.1364 0.1496 0.1299; 0.1179 0.1464 0.3772; 0.1326 0.1447 0.6224; 0.1239 0.1567 0.8692; 0.0655 0.4147 0.1803; 0.1835 0.4092 0.4300; 0.0670 0.4103 0.6780; 0.1843 0.4159 0.9348; 0.1322 0.6496 0.1249; 0.1179 0.6450 0.3759; 0.1364 0.6433 0.6214; 0.1112 0.6460 0.8723; 0.0725 0.9071 0.2012; 0.1874 0.9134 0.4400; 0.0634 0.9118 0.6810; 0.1811 0.9011 0.9200; 0.3860 0.1063 0.1243; 0.3682 0.1085 0.3753; 0.3850 0.1077 0.6244; 0.3689 0.1043 0.8744; 0.3180 0.3416 0.1810; 0.4338 0.3417 0.4310; 0.3172 0.3395 0.6794; 0.4330 0.3405 0.9265; 0.3843 0.6056 0.1263; 0.3676 0.6072 0.3759; 0.3855 0.6058 0.6247; 0.3648 0.6070 0.8758; 0.3219 0.8422 0.1784; 0.4349 0.8420 0.4276; 0.3183 0.8403 0.6783; 0.4387 0.8411 0.9297; 0.6315 0.1474 0.1236; 0.6189 0.1467 0.3732; 0.6344 0.1472 0.6241; 0.6165 0.1446 0.8739; 0.5655 0.4089 0.1804; 0.6826 0.4096 0.4327; 0.5677 0.4110 0.6830; 0.6837 0.4143 0.9338; 0.6286 0.6418 0.1315; 0.6148 0.6456 0.3793; 0.6366 0.6434 0.6298; 0.6111 0.6426 0.8808; 0.5755 0.9038 0.1742; 0.6857 0.9109 0.4269; 0.5702 0.9106 0.6785; 0.6994 0.9103 0.9269; 0.8754 0.1175 0.1288; 0.8692 0.1053 0.3762; 0.8848 0.1066 0.6228; 0.8617 0.1161 0.8687; 0.8181 0.3467 0.1756; 0.9314 0.3421 0.4278; 0.8160 0.3419 0.6770; 0.9284 0.3530 0.9211; 0.8790 0.6094 0.1255; 0.8665 0.6075 0.3766; 0.8858 0.6012 0.6243; 0.8666 0.6440 0.8783; 0.8295 0.8493 0.1625; 0.9346 0.8387 0.4332; 0.8216 0.8425 0.6825"}}, "run_times": ["one phase's search with PET-MAD, and its r²SCAN+rVV10 relaxations in our DFT code, 5 runs (95 atoms): 426 to 1,090 s each on 4 vCPUs (AMD EPYC).", "one phase's search with PET-MAD, and its r²SCAN+rVV10 relaxations in our DFT code, 5 runs (95 atoms): 590 to 1,316 s each on 8 vCPUs (AMD EPYC).", "tighter r²SCAN+rVV10 relaxations of the phases in our DFT code, 6 runs (95 atoms): 53 to 131 s each on 8 vCPUs (AMD EPYC, Intel Xeon).", "one phase's r²SCAN+rVV10 relaxations in our DFT code as a clamped film, with starts and steps from PET-MAD, 5 runs (95 atoms): 163 to 254 s each on 8 vCPUs (AMD EPYC).", "r²SCAN+rVV10 single points in our DFT code, with a search for lower electronic states and Bader charges (95 atoms): 6,635 s on 8 vCPUs (Intel Xeon).", "the phases, bands and saddle relaxed again in r²SCAN, in our DFT code, with steps from PET-MAD (95 atoms): 5,814 s on 8 vCPUs (Intel Xeon).", "tighter r²SCAN relaxations of the phases in our DFT code (95 atoms): 241 s on 8 vCPUs (AMD EPYC).", "r²SCAN single points in our DFT code, with a search for lower electronic states (95 atoms): 917 s on 8 vCPUs (AMD EPYC).", "the phases, bands and saddle relaxed again in PBEsol, in our DFT code, with steps from PET-MAD (95 atoms): 1,592 s on 8 vCPUs (Intel Xeon).", "tighter PBEsol relaxations of the phases in our DFT code (95 atoms): 739 s on 8 vCPUs (Intel Xeon).", "PBEsol single points in our DFT code, with a search for lower electronic states (95 atoms): 373 s on 8 vCPUs (Intel Xeon).", "the phases, bands and saddle relaxed again in LDA, in our DFT code, with steps from PET-MAD (95 atoms): 2,239 s on 8 vCPUs (Intel Xeon).", "tighter LDA relaxations of the phases in our DFT code (95 atoms): 215 s on 8 vCPUs (AMD EPYC).", "LDA single points in our DFT code, with a search for lower electronic states (95 atoms): 295 s on 8 vCPUs (AMD EPYC 9755).", "HSE06 single points in our DFT code, with a search for lower electronic states (95 atoms): 2,022 s on 16 vCPUs (AMD EPYC)."]}